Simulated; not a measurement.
{"formula": "TlIrH2Cl8", "space_group": "P-1", "property": "orbital make-up of the electronic states", "method": {"name": "r²SCAN+rVV10, with Löwdin's projections of the states", "program": "our DFT code", "known_error": "In our tests on 61 crystals, our DFT code and VASP agreed within 0.05 eV on a centre and 1 point on a share nine times in ten, but another choice of orbitals often changes a share by 10 to 60% of itself, and typically moves a centre by 0.1 eV, or by 0.3 for an early metal's d and 0.7 for a metal's p."}, "notes": ["Our DFT code projects the states on free atoms' orbitals, made orthogonal by Löwdin's method, and our own script averages over energy, so counts and shares are approximate.", "A shell's centre is the mean energy of the middle 80% of its filled states, over all its element's atoms, and its marks are the means around their 10% and 90% points. Its count includes its share of the bonds, so a formally empty shell has one too.", "Energies are from the valence-band top, and states are counted down to −12 eV, or −17 for Tl 6s, Tl 6p and Cl 3p. A shell may have gaps between its marks, so its centre is a mean and needn't be a level. Weight in a distant band can pull a mark far out, and the centre too.", "The shares of the highest filled and the lowest empty state are means over any states that are degenerate with them. Those within 0.3 eV can differ, since a flatter band nearby can outweigh that state.", "The rest of the states lies in shells that aren't named, such as most elements' outer s, or in no orbital, as between the atoms. Most metals' empty p shells aren't projected on, so their neighbours' counts and shares take in part of that weight.", "These states are calculated without spin–orbit coupling, which would split Ir 5d and Tl 6p.", "The remaining notes are on the crystal's structure and ground state.", "In our tests on compounds of Rh, Ir, Pd, Pt or Au with oxygen or a halogen, the gap in r²SCAN+rVV10 was typically 30 to 50% narrower than HSE06's, which may itself be too wide."], "structure": {"cell": {"a": 5.939, "b": 6.256, "c": 7.32, "alpha": 88.79, "beta": 89.17, "gamma": 87.13}, "sites": [["Tl", "1a", 0, 0, 0], ["Ir", "1b", 0, 0, 0.5], ["H", "2i", 0.2591, 0.3151, 0.2384], ["Cl", "2i", 0.211, 0.8173, 0.2764], ["Cl", "2i", 0.2347, 0.8493, 0.7253], ["Cl", "2i", 0.2363, 0.2906, 0.4695], ["Cl", "2i", 0.2774, 0.3303, 0.0395]], "relaxed_in": "r²SCAN+rVV10", "starting_structure": "a calculated one from the Alexandria database"}, "values": {"filled_shells": {"Tl 6s": {"electrons_per_atom": 1.2, "centre_eV": -6.5, "lower_mark_eV": -11.9, "upper_mark_eV": -2.2}, "Tl 6p": {"electrons_per_atom": 1.2, "centre_eV": null, "lower_mark_eV": null, "upper_mark_eV": -2.7}, "Ir 5d": {"electrons_per_atom": 7.4, "centre_eV": -2.61, "lower_mark_eV": -5.5, "upper_mark_eV": -0.3}, "H 1s": {"electrons_per_atom": 0.5, "centre_eV": -6.37, "lower_mark_eV": -6.6, "upper_mark_eV": -5.2}, "Cl 3p": {"electrons_per_atom": 5.3, "centre_eV": -3.19, "lower_mark_eV": -5.9, "upper_mark_eV": -1.5}}, "shares_within_0.3_eV_of_the_valence_band_top_percent": {"Ir 5d": 55, "Cl 3p": 43, "the rest": 1}, "shares_within_0.3_eV_of_the_conduction_band_bottom_percent": {"Cl 3p": 50, "Tl 6s": 39, "Ir 5d": 8, "the rest": 3}, "shares_of_the_highest_filled_state_percent": {"Ir 5d": 53, "Cl 3p": 46, "the rest": 1}, "shares_of_the_lowest_empty_state_percent": {"Cl 3p": 51, "Tl 6s": 44, "Ir 5d": 1, "the rest": 3}}, "ground_state": {"method": "r²SCAN+rVV10", "program": "our DFT code", "energy_above_hull_meV_per_atom": 41, "magnetic_order": "none"}, "notes_on_the_results": {"notes": ["Part of Tl 6p lies far down, among the s bands, which pull its lower mark down to −16.1 eV, and can pull its centre too, which comes out at −8.40 eV, so neither is given as a value."]}, "run_times": {"this_property": ["Our DFT code, r²SCAN+rVV10 single point with density of states (12 atoms, 80 k-points, 720-point k-mesh for the density of states): 34 s on 16 vCPUs (Intel Xeon)."]}}